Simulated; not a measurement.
{"formula": "Rh2ZnB2", "space_group": "I4/mmm", "property": "optical response and colour of a metal", "method": {"name": "r²SCAN", "program": "dft", "known_error": "In our tests on 21 metals, its reflectance near 633 nm missed the measured one by 4 percentage points in the median, but by 19 to 28 in copper, TiN and AuAl₂, and in an earlier test by 38 in VN."}, "notes": ["The spectrum is that of independent particles, without local fields or spin–orbit coupling. The free electrons' damping isn't calculated, but taken as 0.1 eV. The transitions between bands are smeared by 0.1 eV, and their lifetimes, which would smooth peaks and dips, are left out.", "A reflectance is a flat surface's at normal incidence, and the colour is that of its mirror reflection in daylight. They and ε are means over polarisations. The film is free-standing and has that mean ε, and the sunlight is AM1.5G. The sphere is far smaller than the wavelength, and a value for a range is a mean over photon energy. The dip is the lowest clear local minimum from 390 to 750 nm, and its place is only rough.", "The lowest plasmon is taken as the first energy at which ε₁ rises through zero with an ε₂ under 2, or under 5 if that zero is sharp. The strongest peak of energy loss can lie far higher. Over 8 eV ε₁ often grazes zero, so the plasmon can be many eV wide, and another zero could have counted. Its energy hasn't been tested against measurement."], "structure": {"cell": {"a": 2.931, "c": 12.64}, "sites": [["Rh", "4e", 0, 0, 0.3728], ["Zn", "2a", 0, 0, 0], ["B", "4d", 0, 0.5, 0.25]], "relaxed_in": "r²SCAN", "starting_structure": "a calculated one from the Open Quantum Materials Database"}, "values": {"unscreened_plasma_energy_of_free_electrons_eV": 3.55, "least_unscreened_plasma_energy_over_polarisations_eV": 2.03, "polarisation_of_plasmon_and_onset": "across c", "lowest_plasmon_eV": 11.04, "interband_onset_eV": null, "reflectance_percent": {"450 nm": 44, "550 nm": 44, "633 nm": 42, "650 nm": 42}, "permittivity_at_633_nm": {"ε1": 11, "ε2": 13}, "dip_in_reflectance": {"wavelength_nm": 690, "reflectance_percent": 41}, "interband_ε2": {"0.5 eV": 28, "0.75 eV": 24, "1 eV": 23, "1.25 eV": 14, "1.5 eV": 12, "2 eV": 13, "3 eV": 18, "5 eV": 10}, "colour_CIELAB": {"L*": 72, "a*": -1, "b*": -1, "C*": 1}, "sunlight_absorbed_by_an_opaque_piece_percent": 51, "daylight_through_a_10_nm_film_percent": 28, "width_of_hyperbolic_range_eV": 0.02, "absorption_of_a_small_sphere_in_water_um2_per_um3": {"400 to 700 nm": 11, "700 to 1350 nm": 6.9}, "mean_interband_ε2_from_800_to_2500_nm": 19}, "ground_state": {"method": "r²SCAN", "program": "dft", "energy_above_hull_meV_per_atom": 36, "magnetic_order": "none"}, "notes_on_the_results": {"notes": ["The free electrons' plasma energy is 3.55 eV (4.1 across c and 2.0 along c). The plasmon is given for light polarised across c, where the crystal conducts best. That polarisation's ε₁ first rises through zero at 1.54 eV, but with an ε₂ of 12 that is too damped to count as a plasmon. The lowest zero that is sharp, or has little loss, is the plasmon at 11.04 eV.", "Up to 8 eV, the mean ε₂ of the transitions between bands has a local peak of 18 at 3.0 eV. For light polarised across c, the ε₂ of the transitions between bands is already over 1 at 0.3 eV, the lowest energy that is looked at, so no onset is given. A clear window, in which it stays under 1 just above the plasmon, is looked for only where the plasmon lies under 5 eV.", "At 633 nm, depending on the polarisation, it reflects 40% across c and 48% along c, a contrast of 9 points by the unrounded values.", "The absorption of a small sphere of it in water has no strong, clear peak between 0.5 and 5 eV, but rises to 34 μm² per μm³ by 5 eV. The sphere's plasmon needs ε₁ near −3.5 and a small ε₂.", "From 5.71 eV to 8 eV, the highest that is looked at, ε₁ is negative for one polarisation and positive for another, and that is the widest of several such stretches. But to count as hyperbolic it has to be larger in size than ε₂ in both, and no such range is 0.05 eV wide. Within that stretch it comes nearest at 6.24 eV, where ε is 2.0 + 8.0i across c and −2.6 + 8.6i along c."]}, "run_times": {"this_property": ["r²SCAN single point with independent-particle optics (5 atoms, 1,125 k-points, 56 bands, k·p interpolation between the k-points): 31 s on 4 vCPUs (AMD EPYC)."]}}